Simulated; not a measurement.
{"formula": "PdS", "space_group": "P4_2/m", "property": "relaxed structure and ground state", "method": {"name": "rev-vdW-DF2", "program": "VASP 6.6.1", "in_general": "The crystal is relaxed with density functional theory in VASP, a plane-wave PAW code, using rev-vdW-DF2, a nonlocal van der Waals functional, with spin. DFT starts from a learned potential's guess (PET-MAD or PET-OMat) where that lies near the starting structure, and from the starting structure too where the guess goes far. A few collinear magnetic orders are tried wherever a moment survives, and the relaxation keeps the starting symmetry unless such an order lowers it. All this is at 0 K, for perfectly ordered crystals, without zero-point energy, spin–orbit coupling or a Hubbard U. VASP gives the energies, forces and stresses, and our own optimiser moves the atoms and the cell, with the stress corrected for the finite cutoff."}, "values": {"volume_Å3_per_atom": 17.4, "density_g_per_cm3": 6.61, "formation_energy_eV_per_atom": -0.419, "band_gap_eV": 0.0, "magnetic_order": "none"}, "structure": {"cell": {"a": 6.473, "c": 6.644}, "sites": [["Pd", "2c", 0, 0.5, 0], ["Pd", "2e", 0, 0, 0.25], ["Pd", "4j", 0.4702, 0.2582, 0], ["S", "8k", 0.1941, 0.3071, 0.2283]], "relaxed_in": "rev-vdW-DF2", "starting_structure": "a measured one from the Crystallography Open Database", "before_relaxation": {"space_group": "P4_2/m", "cell": {"a": 6.429, "c": 6.611}, "sites": [["Pd", "2c", 0, 0.5, 0], ["Pd", "2e", 0, 0, 0.25], ["Pd", "4j", 0.4678, 0.2571, 0], ["S", "8k", 0.1936, 0.3075, 0.229]]}}, "measured": ["Measured at an unlisted temperature: a = 6.429 Å and c = 6.611 Å (Brese et al., Acta Crystallographica C, 1985; COD 9013399). The relaxed volume is 1.9% larger. In the measured cell, the relaxed fractional coordinates put every atom within 0.02 Å of its measured place."], "notes_on_the_results": {"notes": ["Relaxed PdS: space group P4_2/m, 16 atoms in the primitive cell, 17.40 Å³ per atom, 6.61 g/cm³", "Neighbours: Pd1 has 8 S (4 at 2.33 and 4 at 3.34 Å) [PdS₄ square, angles 81 to 99°]. Pd2 has 4 S at 2.36 Å [PdS₄ square]. Pd3 has 4 S (2 at 2.35 and 2 at 2.37 Å) [PdS₄ square, angles 80 to 101°]. S has 5 Pd (4 at 2.33 to 2.37 and 1 at 3.34 Å). The shortest Pd–Pd distance is 3.15 Å.", "Formation energy: −0.419 eV per atom, from fcc Pd (space group Fm-3m, ferromagnetic in rev-vdW-DF2, unlike the real metal) and orthorhombic S₈ (space group Fddd).", "Magnetism: no moments. No lower state came from starting with parallel spins.", "Band gap (rev-vdW-DF2): none, or under 0.05 eV, as the valence and conduction bands touch or nearly do. They are at most 0.03 eV apart, and the search goes no further. The density of states at the Fermi level, averaged over about 0.1 eV, is 0.02 per eV per atom."]}, "run_times": {"this_calculation": ["VASP, rev-vdW-DF2 single point, 4 runs (16 atoms): from 45 s (3×3×3 k-mesh, spin-polarised, light settings) to 2.2 min (96 k-points, light settings) on 32 vCPUs, summing to 5.9 min.", "The learned potential PET-OMat, finite-difference Hessian to precondition DFT's relaxation (16 atoms): 9 s on 4 vCPUs (Intel Xeon).", "VASP, rev-vdW-DF2 relaxation (16 atoms, 96 k-points, 3 steps): 2.7 min on 32 vCPUs (Intel Xeon).", "VASP, rev-vdW-DF2 single point with band energies (16 atoms, 144 k-points, bands at 306 k-points): 7.2 min on 32 vCPUs (Intel Xeon).", "Together these used 8.5 vCPU-hours."]}}